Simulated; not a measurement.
{"formula": "MgZn2S3", "space_group": "Imm2", "property": "point defect", "of": {"defect": "Zn on Mg's site"}, "method": {"name": "HSE06 supercell at one k-point, with the atoms held where r²SCAN left them after a search in PBEsol, and corrected for its size", "program": "VASP 6.6.1, with our DFT code for the band gap and the permittivities, and pydefect 0.10.1 for the correction", "known_error": "This sort of defect wasn't checked systematically, but donors' levels deeper than 0.1 eV were 0.3 eV from measured ones on average, and anion vacancies' 0.5 eV."}, "notes": ["Charges from +2 to −2 were calculated, in a supercell of 48 atoms whose images lie 9.5 Å apart. There, at one mean-value k-point, away from Γ, VASP relaxed 18 defect structures with PBEsol, and then, with r²SCAN, the best at each charge that the defect held. A relaxation stops, often at its first step in the second functional, once it is predicted to gain under 4 meV more in the first or 8 meV in the second, and that gain is counted. One that runs out of steps may have up to 50 meV left. The size correction (after Kumagai and Oba) uses a static permittivity of 7.7 to 7.9 by axis.", "VASP then ran HSE06 on one of the defect's structures and on the perfect cell, with the atoms held. Those are the states that were stable in r²SCAN or might become so, and the hybrid hasn't tested any other charge. The valence-band top is the perfect cell's highest level, moved by r²SCAN's step from its k-point to the true top, and the gap of 3.7 eV is HSE06's by our DFT code.", "An electron that might trap itself beside it wasn't sought. Only the nearest neighbours are listed, so longer bonds may be left out.", "The remaining notes are on the crystal's structure and ground state.", "The gap in r²SCAN is typically 20 to 30% too narrow, by our tests."], "caution": "Some of these results are doubtful; see the notes after them.", "structure": {"cell": {"a": 3.869, "b": 11.63, "c": 5.489}, "sites": [["Mg", "2a", 0, 0, 0], ["Zn", "4d", 0, 0.3315, 0.001], ["S", "2b", 0, 0.5, 0.2335], ["S", "4d", 0, 0.1716, 0.2585]], "relaxed_in": "r²SCAN", "starting_structure": "a calculated one from the Alexandria database"}, "values": {"host_band_gap_eV": 3.69, "stable_charges": [0], "transition_levels": []}, "ground_state": {"method": "r²SCAN", "program": "our DFT code", "energy_above_hull_meV_per_atom": 21, "magnetic_order": "none"}, "notes_on_the_results": {"notes": ["The defect is neutral at every Fermi level, with no level found in the gap. No positive state was found to be stable in the gap. No negative state was found to be stable in the gap.", "Counting from the valence-band top, the study from r²SCAN's energies, in the same gap, has no level in the gap.", "At a charge of 0, it has 4 S at 2.35 to 2.37 Å, where Mg had 4 S at 2.44 Å.", "HSE06 often makes so wide a gap too narrow, by a few tenths of an eV or, in the widest, by over 2 eV, so levels may lie further from one edge or both than is given, and one just inside the true gap may be missed.", "Another form of this crystal is 4 meV per atom lower, so this one may be unstable to a distortion that this supercell can't hold."]}, "run_times": {"this_property": ["Our DFT code, r²SCAN single point (6 atoms, 72 k-points): 8 s on 4 vCPUs (AMD EPYC).", "Our DFT code, HSE06 single point (6 atoms, 48 k-points): 18 s on 16 vCPUs (AMD EPYC).", "Our DFT code, r²SCAN single point with band energies (6 atoms, 144 k-points, bands at 4 k-points): 8 s on 4 vCPUs (AMD EPYC).", "Our DFT code, r²SCAN DFPT Γ-point phonons, permittivity and Born charges with their ground state (6 atoms, 72 k-points, further k-points of its own for the field's response): 30 s on 4 vCPUs (AMD EPYC).", "pydefect, finite-size charge corrections, 19 runs: 1 to 2 s each on 4 vCPUs, summing to 36 s.", "Its runs, timed or not, include those on the perfect crystal, and the semilocal search for the defect's structures."]}}